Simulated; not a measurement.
{"defect": "a vacancy of O", "passivant": "2 F", "place": "5.0 Å into the amorphous SiO₂ from interface 1, the Si face, (0001), of 4H-SiC under SiO₂", "stack": "SiO₂ on the polar faces of 4H-SiC", "series": ["the passivants of one O vacancy (at O221, a vacancy of O) in a stack of SiO₂ on the polar faces of 4H-SiC, by the passivant", "2 F at the O vacancy of amorphous SiO₂ in a stack of SiO₂ on the polar faces of 4H-SiC, by its depth at interface 1, the Si face, (0001), of 4H-SiC under SiO₂"], "model": "The clean cell has 282 atoms and is 11.1 × 11.1 Å in the plane. It repeats 15 Å of 4H-SiC and 11 Å of amorphous SiO₂, with no vacuum. In the plane the 4H-SiC has r²SCAN's lattice constant (a = 3.078 Å). The film is one small, fully bonded network of about 2.2 g/cm³, which stands in for the glass. Interface 1 has 11 Si–O bonds to the film, with one C adatom on three Si. Interface 2 has eight C–Si and three C–O bonds to the film. The cell is one of 48 networks that were annealed by switching bonds under a model of springs, with eight H atoms on chosen sorts of site. The learned potential PET-MAD relaxed the lowest, and r²SCAN chose among eight for a low energy, a clean gap, a small field in the channel and a usual density. The cell was aged until 47 anneals and pushes with PET-MAD proposed nothing that r²SCAN put 0.01 eV lower. r²SCAN then relaxed its atoms and its period. A real interface has many local structures, and this is only one.", "method": "Plane-wave PAW DFT in our DFT code, with waves that fade out about a cutoff of 510 eV and end at 561, the one k-point (¼, ¼, ¼) and 0.01 eV of Gaussian smearing. The meta-GGA r²SCAN and the screened hybrid HSE06 each relaxed all the atoms, at a fixed lattice. The learned potential PET-MAD, which knows no charge, relaxed 48 starts of the bare defect and 54 with the passivant, and proposed their forms. Rough neutral single points, and then the relaxed states' orbitals, suggested which charges could be stable with the Fermi level between about -1.8 and 4.5 eV on HSE06's scale below. No charge past ±4 was tried, nor past ±2 in a cell that differs from the clean one only by an O atom or an added H. r²SCAN relaxed the likeliest forms, and any that were built by rule, with the charge +2, +1 or 0 when bare and 0 with the passivant. In each charge that the bare defect or the passivated one held, it also relaxed any new form among the lowest two that another learned potential found from those forms and 32 or more distortions. For the bare and the passivated defect that search had two rounds, whose starts and forms are counted together, repeats included. The second had more and other distortions, and handed up to twice as many forms to r²SCAN. HSE06 relaxed the lowest of them, and further starts. Each charge's lowest state was then solved again with a free spin and a search for lower electronic states. A charge counts only if it stays at the defect, and its periodic images are removed by this study's own solution of Komsa and Pasquarello's model for layered dielectrics. The single points are only of the charges that HSE06 holds. So small a cell can't show a shallow level. A layer's band edges are calculated apart, in the same functional on a k-mesh, and lined up by the potential at its inner atoms. They are the bulk material's, and lack a thin layer's confinement, though a monolayer's are those of the lone sheet. A crystal's have r²SCAN's shift from spin–orbit coupling, which nothing else has, and a glass's lie in the tails of its bands. No energy has vibrations or temperature.", "known_errors": "Against 10 measured activation energies of H₂'s reaction with dangling bonds and of the H's loss, with zero-point terms, HSE06 was 0.35 eV off on average (16% of their size). That missed our marks, but beat predicting no change between like cases. The others' mean misses were: HISS 0.36 eV (17%), r²SCAN 0.39 eV (18%). At the Si and Ge of a channel, its barriers counted from H₂ in the gas were on average 0.33 eV too low (21%), and its energies to free an H atom 0.48 eV too high (18%). Some of the measured barriers count from H₂ dissolved in the oxide, which could move that first error by 0.1 eV (6%) either way. Those are all in Si, SiGe, SiC or SiO₂, and no other material's, passivant's or step's energy was checked. r²SCAN's anharmonic X–H stretches were on average 2.6% from 12 measured ones, some of them on free surfaces. That failed our check, as it did no better between like cases than predicting no change. Against 10 measured levels of dangling bonds at Si and SiC under SiO₂, HSE06 was 0.58 eV off on average (28% of the gap). That failed our check, as it did no better between like cases than predicting no change. On Si its +1/0 levels were on average 0.31 eV too low (28%), and its 0/−1 levels 0.13 eV too high (12%). On SiC those of a C adatom over a second-layer C, which may not be the measured centre, were 2.01 eV too high (62%). On the hollow site, which was tried afterwards, its +1/0 level was 0.43 eV too low (13%), and its 0/−1 level 0.92 eV too high (28%). Against 46 measured levels of main-group defects in bulk crystals, placed in the middle of such stacks' channels, HSE06 gave a value for 43, and was 0.13 eV off on average (7% of the gap). That missed our marks, but beat predicting no change between like cases. Against 24 measured levels of transition metals placed likewise, HSE06 was 0.18 eV off on average (13% of the gap). That passed our check. Against 9 measured levels in insulators, which are less surely assigned, HSE06 gave a value for 7, and was 0.54 eV off on average (8% of the insulator's calculated gap), mostly too low. That missed our marks, but beat predicting no change between like cases. Against 36 measured valence offsets at insulators, HSE06 was 0.73 eV off on average (36% of their size), mostly too low. That missed our marks, but beat predicting no change between like cases. HSE06's isotropic hyperfine couplings were a median of 22% from 9 measured ones. That missed our marks, but beat predicting no change between like cases. This stack's HSE06 barrier for holes from 4H-SiC into amorphous SiO₂, at its (0001) face, is 0.64 eV (23%) under the median of 4 laboratories' measurements, which span 1.1 eV. This stack's HSE06 barrier for electrons from the valence edge of 4H-SiC into amorphous SiO₂, at its (0001) face, is 0.72 eV (12%) under one laboratory's measurement. A 4×4 k-mesh moved r²SCAN's formation energies of seven defects by up to 0.03 eV (about 1%) in a stack on Si that is 12 Å wide, and a Si vacancy's by 0.18 eV (about 5%) in one of 11 Å. The search for forms had one round unless the method says two, and it can miss a lower one, above all in a glass. After one round, a harder search put some charge over 0.1 eV lower in r²SCAN in 18 of 70 random defects, by 0.55 eV on average (19% of those formation energies) and up to 1.3. After two, a third round did so in 8 of 50 others, by 0.47 eV on average (23% of those formation energies) and up to 1.0. A state with fewer than two unpaired electrons had our DFT code's light search for lower electronic states, and its standard one lowered none of 180 such states. In 139 defects, VASP's r²SCAN levels on the same structures differed by 0.02 eV on average (0.8% of the first layer's HSE06 gap). In 73 cases drawn at random, a wider search from another seed found a passivated form over 0.1 eV lower in r²SCAN for 21, by up to 3.44 eV (74% of its binding energy). In 69 cases, VASP's r²SCAN binding energy on the same structures differed by 0.03 eV on average (0.5%).", "notes": ["The lone interstitial: In HSE06's charge 0 it brings the new bond Si203–F283. In HSE06's charge −1 it brings the new bond Si203–F283. ", "Bare: The defect may have further levels in its own layer's wider gap, since a charge whose orbital lies in the bands of 4H-SiC can't be kept on it here.", "Bare: At a level outside the gap of 4H-SiC, one of the two charges would in time give its carrier to those bands. It stays at the defect here, since this thin cell's gap is wider or its own atoms hold it.", "With the passivant: No other charge was run, as no form had an orbital at the defect that could take one in that range. This cell can't show a shallow level.", "With the passivant: The defect may have further levels in its own layer's wider gap, since a charge whose orbital lies in the bands of 4H-SiC can't be kept on it here."], "conventions": "Edges, levels and orbitals count from each functional's own valence edge of 4H-SiC, where that layer comes nearest to the bare defect, though a lone interstitial inside that layer counts from the edge at its own place. A built-in field makes that edge vary with depth, which moves any energy that changes the charge. A binding energy is what it takes to remove the passivant, and a reaction energy is negative where passivation gives energy off. An energy at an edge or at mid-gap has the Fermi level there in 4H-SiC, and each defect in its lowest held charge. Atoms keep their numbers in the clean stack, added ones follow those, and z runs across the layers. Each near atom is at its periodic image nearest the defect, so a bond may cross the cell's edge. An IAO charge is an atom's charge in our DFT code's intrinsic atomic orbitals.", "band_edges_eV": {"HSE06": {"4H-SiC": {"valence": 0.0, "conduction": 3.13}, "amorphous SiO₂": {"valence": -2.37, "conduction": 5.11}}, "HISS": {"4H-SiC": {"valence": 0.0, "conduction": 3.67}, "amorphous SiO₂": {"valence": -2.71, "conduction": 5.83}}, "TASK": {"4H-SiC": {"valence": 0.0, "conduction": 2.96}, "amorphous SiO₂": {"valence": -2.18, "conduction": 6.31}}, "r²SCAN": {"4H-SiC": {"valence": 0.0, "conduction": 2.6}, "amorphous SiO₂": {"valence": -1.93, "conduction": 4.43}}, "G₀W₀ from HSE06, in the bulk crystal, on HSE06's scale, with no like correction to the defect's levels": {"known_error": "G₀W₀'s edges aren't shown to be better than the hybrids'. It has no vertex terms or vibrations, its gap of Si is 1.41 eV, or 26% over the 1.12 measured at room temperature, and a start from r²SCAN made seven crystals' gaps 6 to 15% narrower.", "4H-SiC": {"valence": -0.68, "conduction": 3.01}}}, "binding_energy_eV": {"against 2 free F atoms": {"with both in charge 0": {"HSE06": 11.27, "HISS": 11.8, "r²SCAN": 11.69}, "at the valence edge": {"HSE06": 11.27, "HISS": 11.02, "r²SCAN": 11.69}, "at mid-gap": {"HSE06": 11.27, "HISS": 11.8, "r²SCAN": 11.69}, "at the conduction edge": {"HSE06": 11.27, "HISS": 11.8, "r²SCAN": 11.69}}, "against 2 separate atoms of interstitial F, as found at one place 3.2 Å into the amorphous SiO₂": {"at the valence edge, where HSE06 gives that the charge 0": {"HSE06": 10.12, "r²SCAN": 9.45}, "at mid-gap, where HSE06 gives that the charge −1": {"HSE06": 7.32, "r²SCAN": 6.85}, "at the conduction edge, where HSE06 gives that the charge −1": {"HSE06": 4.19, "r²SCAN": 4.24}}}, "reaction_energy_at_mid-gap_eV": {"exchanging atoms with F₂ molecules": {"HSE06": -9.72, "HISS": -10.5, "r²SCAN": -9.98}, "from 2 HF, giving off H₂": {"HSE06": -3.91, "HISS": -4.42, "r²SCAN": -4.35}}, "effect on the gap of 4H-SiC": {"bare, it is neutral across the gap; with the passivant, it is neutral across the gap": ["HSE06", "r²SCAN"], "bare, it has a deep level in the gap; with the passivant, it is neutral across the gap": ["HISS"]}, "lowest_held_charges_as_the_Fermi_level_rises_through_that_gap": {"bare": {"HSE06": ["0"], "HISS": ["+2", "0"], "TASK": ["0"], "r²SCAN": ["0"]}, "passivated": {"HSE06": ["0"], "HISS": ["0"], "r²SCAN": ["0"]}}, "charge_transition_levels_eV": {"bare": {"+2/+1, which are never the lowest together in HSE06": {"HSE06": 0.58, "HISS": 1.04, "TASK": -0.63, "r²SCAN": 0.03}, "+2/0": {"HSE06": -0.02, "HISS": 0.39, "TASK": -0.85, "r²SCAN": -0.46}, "+1/0, which are never the lowest together in HSE06": {"HSE06": -0.62, "HISS": -0.25, "TASK": -1.08, "r²SCAN": -0.94}}, "passivated": "No deep level was found."}, "agreement_of_the_functionals": {"spread_of_the_binding_energy_at_mid-gap": "0.53 eV, or 5% of HSE06's binding energy", "all_give_the_reaction_with_the_elements_one_sign": true, "all_give_one_effect_on_the_gap": false}, "bare_at_mid-gap_in_HSE06": [{"charge": "0", "net_spin_moment_mu_B": 0, "atoms": [{"atom": "Si217", "bonds_angstrom": {"O236": 1.648, "O239": 1.658, "O267": 1.668, "Si202": 2.594}, "bond_angles_degrees": [97.0, 99.4, 106.0, 115.8, 116.6, 122.7], "iao_charge": 1.39, "iao_charge_in_the_clean_stack": 1.85}, {"atom": "Si202", "bonds_angstrom": {"O268": 1.623, "O243": 1.641, "O265": 1.645, "Si217": 2.594}, "bond_angles_degrees": [102.7, 104.2, 104.4, 108.3, 116.6, 119.3], "iao_charge": 1.43, "iao_charge_in_the_clean_stack": 1.87}], "distances_across_the_defect_angstrom": {"Si217–Si202": 2.59}, "new_bonds_angstrom": {"Si202–Si217": 2.59}, "largest_move_of_a_host_atom_angstrom": {"within 5 Å": 0.36, "beyond": 0.17}, "localised_orbitals": [{"eV": -1.72, "spin": "both", "filling": 1.0, "share_on_the_near_atoms": 0.61, "largest_shares": {"Si217": 0.17, "Si202": 0.16, "O268": 0.05, "O239": 0.05}}], "included_correction_for_periodic_images_eV": 0.0}], "passivated_in_HSE06": [{"charge": "0", "net_spin_moment_mu_B": 0, "atoms": [{"atom": "F283", "bonds_angstrom": {"Si217": 1.564}, "iao_charge": -0.54}, {"atom": "F284", "bonds_angstrom": {"Si202": 1.584}, "iao_charge": -0.54}, {"atom": "Si217", "bonds_angstrom": {"F283": 1.564, "O236": 1.598, "O239": 1.623, "O267": 1.628}, "bond_angles_degrees": [104.7, 106.4, 106.6, 109.9, 111.2, 117.9], "iao_charge": 1.92, "iao_charge_in_the_clean_stack": 1.85}, {"atom": "Si202", "bonds_angstrom": {"F284": 1.584, "O268": 1.588, "O265": 1.601, "O243": 1.614}, "bond_angles_degrees": [103.5, 106.2, 107.2, 111.2, 112.7, 115.7], "iao_charge": 1.91, "iao_charge_in_the_clean_stack": 1.87}], "distances_across_the_defect_angstrom": {"Si217–Si202": 4.47}, "new_bonds_angstrom": {"Si202–F284": 1.58, "Si217–F283": 1.56}, "largest_move_of_a_host_atom_angstrom": {"within 5 Å": 1.13, "beyond": 0.13}, "included_correction_for_periodic_images_eV": 0.0, "near_atoms_angstrom": {"Si202": [-0.91, -0.19, 1.04], "O268": [-1.0, -1.01, -0.31], "F283": [1.18, 0.28, -1.04], "O243": [0.47, -0.6, 1.76], "O265": [-1.09, 1.4, 0.91], "Si207": [-1.74, -1.6, -1.59], "F284": [-2.16, -0.7, 1.87], "Si217": [2.54, 0.74, -1.64], "O229": [-1.41, -0.63, -2.83], "Si208": [1.07, -1.98, 2.34], "O239": [3.46, 1.1, -0.36], "O245": [-3.34, -1.49, -1.42], "O190": [-0.58, 3.03, -2.51], "O267": [2.2, 1.93, -2.7], "O261": [-0.21, -2.9, 2.75], "O236": [3.18, -0.45, -2.5], "O282": [-1.47, 0.79, 3.92], "O240": [-3.33, 2.57, 1.75], "Si204": [-2.88, 0.07, 4.37], "O262": [-3.54, -1.36, 3.9], "O233": [-4.0, 1.05, 3.78]}}], "higher_forms_with_the_passivant": {"charge 0": {"r²SCAN": [{"eV_higher": 0.32, "net_spin_moment_mu_B": 0, "new_bonds_angstrom": {"Si202–F284": 1.59, "Si217–F283": 1.58}}]}}, "run_times": ["r²SCAN relaxation in our DFT code, 28 runs (281 to 283 atoms): 48 to 1,543 s each on 16 vCPUs (AMD EPYC, Intel Xeon, Intel Xeon 6975P-C).", "search of the defect's forms with the learned potential PET-MAD, 6 runs (281 to 283 atoms): 302 to 644 s each on 16 vCPUs (AMD EPYC, Intel Xeon).", "r²SCAN single point with a search for lower states in our DFT code, 5 runs (281 to 283 atoms): 94 to 385 s each on 16 vCPUs (AMD EPYC, AMD EPYC 9755, Intel Xeon).", "r²SCAN rough single points on the proposed forms in our DFT code, 14 runs (281 to 283 atoms): 62 to 188 s each on 16 vCPUs (AMD EPYC, AMD EPYC 9755, Intel Xeon, Intel Xeon 6975P-C).", "relaxations with a learned potential, and not DFT, 10 runs (281 to 283 atoms): 5 to 17 s each on one shared H100.", "HSE06 relaxation in our DFT code, 4 runs (282 to 283 atoms): 221 to 4,913 s each on 16 vCPUs (AMD EPYC, Intel Xeon, Intel Xeon 6975P-C).", "HSE06 single point with a search for lower states in our DFT code, 4 runs (281 to 282 atoms): 29 to 32 s each on one H200.", "HSE06 relaxation in our DFT code, 3 runs (281 atoms): 18 to 24 s each on one H200.", "HISS single point with a search for lower states in our DFT code, 4 runs (281 to 282 atoms): 47 to 69 s each on one H200.", "TASK single point with a search for lower states in our DFT code, 4 runs (281 to 282 atoms): 84 to 153 s each on 16 vCPUs (AMD EPYC).", "r²SCAN relaxation in our DFT code, 6 runs (283 atoms): 10 to 11 s each on one H100.", "r²SCAN single point with a search for lower states in our DFT code (283 atoms): 11 s on one H100.", "HSE06 relaxation in our DFT code (283 atoms): 19 s on one H100.", "HSE06 single point with a search for lower states in our DFT code (283 atoms): 35 s on one H100.", "HISS single point with a search for lower states in our DFT code (283 atoms): 46 s on one H100.", "HSE06 single point with a search for lower states in our DFT code, 2 runs (283 atoms): 767 to 952 s each on 32 vCPUs (AMD EPYC, Intel Xeon)."]}